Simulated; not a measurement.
{"fragment": "C", "formula": "C", "face": "Co(0001)", "about": "Part of a network of reactions for the thermal atomic layer deposition of Co on itself. The slab was cut from the crystal at rev-vdW-DF2's lattice (a = 2.478, c = 4.003 Å), and is 6.0 Å thick, with its lowest 50% of atoms held. It's a magnet in rev-vdW-DF2, with up to 1.7 μB on an atom, and the learned potentials that proposed its structures take no spin. In rev-vdW-DF2's tests of this slab with Cl, CO and an adatom, a finer k-mesh than the energies' moved an energy of adsorption by up to 0.02 eV (1.2%), a wider cell (where the site was the same) by 0.01 eV (0.7%), and more held layers by 0.02 eV (0.9%), where the percentages are of those energies' mean size. r²SCAN+rVV10 makes the clean slab a stronger magnet than rev-vdW-DF2 does (1.80 μB an atom against 1.67), and can stand apart on it: counted from CH₄ and H₂, it puts a C atom 0.67 eV higher, against at most 0.13 on the pure metals without spin.", "method": "Plane-wave PAW DFT. rev-vdW-DF2 made the structures and vibrations, from starts that learned potentials proposed, and r²SCAN+rVV10, optB88-vdW and RPBE are single points on those structures. optB88-vdW is close kin to rev-vdW-DF2, so their agreement shows little, and RPBE has no dispersion, so it binds large fragments too weakly. A star marks what is adsorbed. Each fragment is alone in its cell on a clean face, where a film that grows is crowded and rough. Energies are electronic, with no zero-point energy unless they say so. The slab is Co64, with its lowest 32 atoms held, in a cell of 0.85 nm² by 20 Å, with a dipole correction. Its k-mesh is 2×2 shifted for structures and 3×3 shifted for energies, which are extrapolated from a Gaussian smearing of 0.2 eV. Each energy had a search for lower electronic states. rev-vdW-DF2's also tested for a magnet, and the other methods have spin only where it found one. Free molecules and solids were relaxed in rev-vdW-DF2 too, in cells and meshes of their own, and each method has one cutoff for them and the slab. Atoms count as bonded within 1.22 times the sum of their covalent radii plus 0.1 Å, and hollows of different stacking aren't told apart. Wavenumbers are with the slab held still, so by the reduced mass the stretch of a bond to one of its atoms is too low, by up to about half where that atom is much the lighter.", "search": "The learned potential PET-MAD relaxed 32 starts, which were made by docking it at random sites. Another learned potential relaxed 48 more starts. DFT relaxed 2 of the proposed structures.", "known_errors": ["Against 9 binding energies of H, O and small molecules on Ru, Rh and Ir, derived from measurements, the mean absolute error was 0.33 eV (29% of the mean size) in rev-vdW-DF2, 0.49 (43%) in r²SCAN+rVV10, 0.33 (29%) in optB88-vdW and 0.29 (25%) in RPBE. In rev-vdW-DF2, all of them were too strong. RPBE's error is mostly that of NH₃ and two alkanes, which it binds too weakly or not at all. In rev-vdW-DF2, 7 differences between them of over 0.2 eV (0.61 on average) were 25% off, and 100% had the right sign. So rev-vdW-DF2 missed our pass mark (0.2 eV and 25%, with differences under 50% off and 85% right in sign). Trends between faces are barely tested. No measured case had a halogen, a precursor or a large ligand, or was on Mo or a compound.", "A random 75 early fragments were searched again, about three times as hard and from another seed. In rev-vdW-DF2 that found a state over 0.1 eV lower (3% of a mean formation energy) in 6 of them, by at most 0.8 eV. The larger ones among them had had about 50 to 65 starts on PET-MAD, where later ones have 112."], "formation_energy_eV": {"reaction": "CH4(g) → C* + 2 H2(g)", "rev-vdW-DF2": 1.84, "r²SCAN+rVV10": 2.51, "optB88-vdW": 1.88, "RPBE": 2.35, "range": "0.67 eV, 31% of their mean size (0.67 eV without RPBE)", "signs": "agree"}, "in_rev-vdW-DF2": {"bonded": "C to 3 Co", "bonds_to_the_slab_Å": {"C1–Co(s)": [1.77, 1.77, 1.78]}, "bader_charge_e": -0.63, "work_function_eV": {"clean": 5.21, "with_it": 5.32}, "d_band_centre_of_the_bonded_atoms_when_clean_eV": -1.39, "moment_of_the_cell_μB": {"clean": 106.89, "with_it": 104.6}, "largest_move_of_a_slab_atom_Å": 0.09, "wavenumbers_cm-1": "475 490 573", "poses_and_their_eV_above_it_on_the_structures_mesh": [["C to 3 Co", 0.0], ["C to 3 Co", 0.27]], "structure_Å": "C1 0.00 0.00 0.98; Co(s) -1.29 -0.77 0.04; Co(s) 1.31 -0.76 0.05; Co(s) 0.02 1.50 0.05"}, "run_times": ["a search for a fragment's poses with the learned potential PET-MAD (65 atoms): 48 s on 16 vCPUs (Intel Xeon).", "relaxations with a learned potential, and not DFT (65 atoms): 4 s on one shared H100.", "rev-vdW-DF2 relaxation of a slab, 3 runs (64 to 65 atoms): 82 to 155 s each on 16 vCPUs (AMD EPYC, Intel Xeon).", "rev-vdW-DF2 single point on a slab, with a search for lower electronic states, 3 runs (64 to 65 atoms): 119 to 186 s each on 16 vCPUs (AMD EPYC, Intel Xeon).", "r²SCAN+rVV10 single point on a slab, with a search for lower electronic states, 2 runs (64 to 65 atoms): 273 to 395 s each on 16 vCPUs (AMD EPYC, Intel Xeon).", "optB88-vdW single point on a slab, with a search for lower electronic states, 2 runs (64 to 65 atoms): 120 to 475 s each on 16 vCPUs (AMD EPYC, Intel Xeon).", "RPBE single point on a slab, with a search for lower electronic states, 2 runs (64 to 65 atoms): 100 to 286 s each on 16 vCPUs (AMD EPYC, Intel Xeon).", "rev-vdW-DF2 force constants of an adsorbate by finite differences in the DFT code (65 atoms): 165 s on 16 vCPUs (Intel Xeon)."]}